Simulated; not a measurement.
{"formula": "K2Ni2PuS4", "space_group": "C2/m", "property": "relaxed structure and formation energy", "method": {"name": "r²SCAN", "program": "dft", "known_error": "On compounds of Pa to Cm in our tests, with or without rVV10, it missed over 50 measured formation enthalpies by 0.07 to 0.08 eV per atom and 147 volumes by 2.2% on average."}, "notes": ["A learned potential took the relaxation's first steps, and DFT finished it. No distortion of lower symmetry was looked for, except any that an order of spins or orbitals brings, so the crystal may be unstable against one.", "The values with spin–orbit coupling rest on a further run, with no atom moved and the spins started along c. All the others leave it out. With Pa to Cm we haven't tested the coupling's effect on the formation energy against measurement, and it can differ much between functionals and between programs.", "The hull is built from a list of measured and predicted phases of these elements, in the same method. Most of those were relaxed by a learned potential and then loosely by DFT, which in a few left the potential's cell as it was.", "In our tests the cohesive energies of 22 transition metals missed by 0.4 eV per atom on average, and a compound carries its elements' errors in proportion.", "In our tests the cohesive energies of Th to Cm missed by up to 1 eV per atom.", "The density takes Pu's mass number as 244.", "The states at the Fermi level are averaged over about 0.1 eV.", "A label such as S1 counts that element's sites, in the structure's order.", "Our list of phases has no other structure of this formula, so none was compared.", "A partly filled 5f shell has several states in r²SCAN, and a calculation can end in one that is up to 0.1 eV per atom above the lowest, with another gap and another ranking of the magnetic orders. In our tests, r²SCAN's volumes for metals with moments on plutonium ran from 6% too small to 10% too large.", "The moments on plutonium are the spins alone, without the orbital moment, which opposes the spin and is usually as large or larger. The real moments on plutonium, and their order, may be quite different, and in many such metals they vanish. With five 5f electrons plutonium's real moment is about 1 μB at most, and with six it is zero, so a larger spin here doesn't mean a larger real moment.", "Plutonium has no stable isotope, so this crystal is radioactive.", "DFT can miss strong correlation in the 5f bands of plutonium, so the real states at the Fermi level may be quite different.", "r²SCAN can give a metal moments that are too large, or that the real one lacks, and can choose the wrong order."], "caution": "Some of these results are doubtful; see the notes after them.", "values": {"formation_energy_eV_per_atom": -1.287, "energy_above_hull_meV_per_atom": 33, "cohesive_energy_eV_per_atom": 4.18, "band_gap_eV": 0.0, "states_at_fermi_level_per_eV_per_atom": 0.45, "unenhanced_sommerfeld_coefficient_mJ_per_K2_per_mol_of_atoms": 1.06, "density_g_per_cm3": 4.74, "volume_Å3_per_atom": 22.09, "magnetic_order": "antiferromagnetic", "kind_of_order_is_decided_in_this_method": false, "net_moment_μB_per_formula_unit": 0.0, "formation_energy_with_spin_orbit_eV_per_atom": -1.286, "band_gap_with_spin_orbit_eV": 0.0, "states_at_fermi_level_with_spin_orbit_per_eV_per_atom": 0.51, "dimensions_of_bonding": 3, "is_polar": false, "nearest_neighbours_Å": {"Ni–S": 2.28, "Pu–S": 2.73, "K–S": 3.22}, "neighbours": {"K": "7 S (4 at 3.22, 2 at 3.34 and 1 at 3.45 Å)", "Ni": "4 S (1 at 2.28, 1 at 2.31 and 2 at 2.33 Å) and 2 Ni at 2.66 Å [NiS₄ tetrahedron, angles 107 to 114°]", "Pu": "6 S (4 at 2.73 and 2 at 2.74 Å) [PuS₆ octahedron, angles 86 to 94°]", "S1": "3 Ni (1 at 2.28 and 2 at 2.33 Å), 1 Pu at 2.74 Å and 3 K (2 at 3.22 and 1 at 3.45 Å)", "S2": "1 Ni at 2.31 Å, 2 Pu at 2.73 Å and 4 K (2 at 3.22 and 2 at 3.34 Å)"}, "shortest_distances_of_other_pairs_Å": {"Ni–Pu": 3.33, "K–Ni": 3.53, "K–K": 3.59, "Pu–Pu": 3.91, "K–Pu": 3.97}, "lowest_mixture_of_other_formulas": [{"formula": "K2Ni3S4", "space_group": "Fddd", "share_of_atoms": 0.5, "formation_energy_eV_per_atom": -0.868, "structure_is_from": "the Materials Project"}, {"formula": "KPuS2", "space_group": "R-3m", "share_of_atoms": 0.444, "formation_energy_eV_per_atom": -1.993, "structure_is_by_analogy": true}, {"formula": "Ni", "share_of_atoms": 0.056}], "energy_above_that_mixture_meV_per_atom": 33}, "structure": {"cell": {"a": 14.364, "b": 3.906, "c": 7.558, "beta": 110.3}, "sites": [["K", "4i", 0.1322, 0, 0.5569], ["Ni", "4i", 0.3148, 0, 0.0126], ["Pu", "2a", 0, 0, 0], ["S", "4i", 0.2026, 0, 0.1649], ["S", "4i", 0.4737, 0, 0.2308]], "relaxed_in": "r²SCAN", "before_relaxation": {"source": "a calculated one from the Alexandria database", "space_group": "C2/m", "cell": {"a": 14.236, "b": 3.876, "c": 7.543, "beta": 109.59}, "sites": [["K", "4i", 0.1344, 0, 0.5601], ["Ni", "4i", 0.3164, 0, 0.0119], ["Pu", "2a", 0, 0, 0], ["S", "4i", 0.2001, 0, 0.1618], ["S", "4i", 0.4754, 0, 0.2281]]}}, "notes_on_the_results": {"notes": ["Through its 4 S, Ni shares edges with 2 Ni and 2 Pu, and corners with 2 Ni (Ni–S–Ni 114°) and 1 Pu. Through its 6 S, Pu shares edges with 4 Ni and 2 Pu, and corners with 2 Ni. That count leaves out K.", "The formation energy is relative to bcc K, ferromagnetic fcc Ni, distorted δ-Pu (not its usual form, antiferromagnetic in r²SCAN, unlike the real metal) and orthorhombic S₈.", "The magnetic order is undecided, since the lowest states are too close to rank with confidence."]}, "run_times": {"relaxation_and_ground_state": ["The learned potential PET-OMat, first guess at the structure, which DFT may not use (9 atoms): 9 s on 4 vCPUs (AMD EPYC).", "r²SCAN single point (9 atoms, 60 k-points, spin-polarised): 69 s on 4 vCPUs (Intel Xeon).", "r²SCAN single point, 21 runs (spin-polarised): from 22 s to 6.0 min (both of those: 18 atoms, 120 k-points, light settings) on 16 vCPUs, summing to 32 min.", "r²SCAN relaxation, 2 runs (spin-polarised): 3.1 min (9 atoms, 200 k-points, 8 steps) and 8.3 min (18 atoms, 48 k-points, 7 steps) on 16 vCPUs (Intel Xeon).", "r²SCAN single point with band energies (18 atoms, 300 k-points, bands at 168 k-points, spin-polarised): 3.0 min on 16 vCPUs (Intel Xeon).", "r²SCAN single point with density of states (18 atoms, 64 k-points, 512-point k-mesh for the density of states, spin-polarised): 83 s on 16 vCPUs (Intel Xeon).", "r²SCAN+SOC single point with density of states (18 atoms, 64 k-points, 512-point k-mesh for the density of states): 36 min on 16 vCPUs (Intel Xeon).", "Together these used 22 vCPU-hours."]}}